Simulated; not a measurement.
{"formula": "Ca6Ag5Ge", "space_group": "Cmmm", "property": "Bader charges", "method": {"name": "r²SCAN, with Bader's analysis of the density", "program": "our DFT code", "known_error": "In our tests on over 100 crystals, our DFT code's and VASP's mean charges of an element differed by 0.01 e in the median, and by about 0.3 e at most, in perchlorates, where our DFT code's match a calculation with all the electrons."}, "notes": ["Sites are numbered by element in the order of the structure's list, and are given only where an element's atoms differ by 0.05 e or more.", "A Bader charge is not an oxidation state: in a salt it's usually smaller, and in an alloy it also counts how the atoms share the space.", "Our own script averages the atoms' charges, and gives any maximum of the density on a bond between two like atoms of a non-metal or metalloid to those atoms.", "Electrons between the atoms, as in an electride, count as an atom's unless the density has a maximum there."], "values": {"mean_charges_e": {"Ca": 1.34, "Ag": -1.23, "Ge": -1.9}, "charges_of_unlike_sites_e": {"Ag1": -1.21, "Ag2": -1.3, "Ag3": -1.18}, "mean_basin_volumes_Å3": {"Ca": 14.9, "Ag": 33.9, "Ge": 37.9}}, "structure": {"cell": {"a": 5.131, "b": 15.438, "c": 7.487}, "sites": [["Ca", "4k", 0, 0, 0.2575], ["Ca", "8n", 0, 0.3373, 0.2529], ["Ag", "2b", 0.5, 0, 0], ["Ag", "4i", 0, 0.1668, 0], ["Ag", "4j", 0, 0.1724, 0.5], ["Ge", "2c", 0.5, 0, 0.5]], "relaxed_in": "r²SCAN", "starting_structure": "a calculated one from the Alexandria database"}, "ground_state": {"method": "r²SCAN", "program": "our DFT code", "energy_above_hull_meV_per_atom": 42, "magnetic_order": "none"}, "notes_on_the_results": {"notes": ["The remaining notes are on the crystal's structure and ground state.", "The crystal's relaxation began in space group P2/m with 12 atoms in the primitive cell, and ended within 0.03 Å of the higher symmetry of space group Cmmm."]}, "run_times": {"this_property": ["Our DFT code, r²SCAN single point with Bader charges (12 atoms, 300 k-points): 21 s on 16 vCPUs (AMD EPYC)."]}}